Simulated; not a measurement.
{"formula": "SrSeO4", "space_group": "I4_1/a", "property": "effective masses", "method": {"name": "r²SCAN without spin–orbit coupling or phonons, as the bare bands' conductivity masses, averaged over each edge's carriers at 300 K", "program": "Our DFT code and BoltzTraP2 26.3.1", "known_error": "We have no test on bands as narrow as its holes', whose masses depend strongly on the functional, and whose real carriers often hop as small polarons, while in our tests the electrons' masses of 12 semiconductors were 8% off HSE06's."}, "notes": ["A carrier's mass is the harmonic mean over directions.", "The distance to the next band is the least at one k-point, among the states within 0.1 eV of the edge.", "Coordinates of k are in the reciprocal axes of the conventional cell.", "The remaining notes are on the crystal's structure and ground state.", "The gap in r²SCAN is typically 20 to 30% too narrow, by our tests."], "values": {"electron_mass_mₑ": 0.54, "electron_masses_by_direction_mₑ": {"in the ab plane": 0.54, "along c": 0.55}, "electron_density_of_states_mass_mₑ": 0.53, "effective_density_of_conduction_states_at_300_K_per_cm3": 9.7e+18, "conduction_bottom_at": "Γ", "distance_to_the_next_conduction_band_eV": 1.48, "hole_mass_mₑ": 8.8, "hole_masses_by_direction_mₑ": {"in the ab plane": 8.8, "along c": 8.8}, "hole_density_of_states_mass_mₑ": 17, "effective_density_of_valence_states_at_300_K_per_cm3": 1.8e+21, "valence_top_at": "near k = (0.22, 0.15, 0)", "distance_to_the_next_valence_band_eV": 0.0}, "structure": {"origin_choice": 2, "cell": {"a": 5.237, "c": 12.178}, "sites": [["Sr", "4a", 0, 0.25, 0.125], ["Se", "4b", 0, 0.25, 0.625], ["O", "16f", 0.1157, 0.0142, 0.6994]], "relaxed_in": "r²SCAN", "starting_structure": "a guess, made by putting other elements into another crystal's structure, and relaxing or resizing it with learned potentials"}, "ground_state": {"method": "r²SCAN", "program": "our DFT code", "energy_above_hull_meV_per_atom": 9, "magnetic_order": "none"}, "repeats": [{"of": "a calculation of effective masses", "report": ["Carrier masses, on the structure that our DFT code relaxed, by BoltzTraP2 on VASP's bands in r²SCAN without spin–orbit coupling, whose gap is 4.56 eV. They are averaged over the carriers in all of a band edge's valleys at 300 K, with one relaxation time. Below, k is in the reciprocal axes of the conventional cell.", "Electrons, whose edge lies at Γ: 0.54 mₑ in the ab plane and 0.55 along c, with a harmonic mean of 0.55. Their density-of-states mass, with all bands and valleys, is 0.53 mₑ. At the edge's own wavevector, the next band lies 1.64 eV higher. Among the states within 0.1 eV of the edge, that vertical distance falls to about 1.46 eV.", "Holes, whose edge lies at a point near k = (0.23, 0.16, 0): 8.75 mₑ in the ab plane and 8.85 along c, with a harmonic mean of 8.78. Their density-of-states mass, with all bands and valleys, is 17.3 mₑ. At the edge's own wavevector, the next band lies 0.29 eV lower. Among the states within 0.1 eV of the edge, that vertical distance falls to zero.", "Each run chooses its own uniform k-mesh, which here has 432 points, so part of any difference from another run may be the mesh's."], "run_times": {"this_calculation": ["BoltzTraP2, band interpolation and Boltzmann transport (12 atoms, 7 bands, 521 irreducible k-points): 9 s on 4 vCPUs (AMD EPYC)."]}}], "notes_on_the_results": {"notes": ["The remaining notes are on the crystal's structure and ground state.", "The crystal lies 9 meV per atom above another structure of this formula, a measured one (COD 9014342) in space group P2_1/c."]}, "run_times": {"this_property": ["Our DFT code, r²SCAN single point with band energies, 2 runs (12 atoms, 75 k-points): 7 s (bands at 1 k-point) and 13 s (bands at 67 k-points) on 4 vCPUs (AMD EPYC).", "Our DFT code, r²SCAN single point with band energies, 4 runs (12 atoms, 75 k-points): from 8 s (bands at 320 k-points) to 10 s (bands at 200 k-points) on 16 vCPUs (AMD EPYC), summing to 37 s.", "BoltzTraP2, band interpolation and Boltzmann transport (12 atoms, 7 bands, 521 irreducible k-points): 14 s on 4 vCPUs (AMD EPYC).", "Together these used 12 vCPU-minutes."]}}